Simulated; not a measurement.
{"formula": "ZrS2", "space_group": "P-3m1", "property": "large polarons", "method": {"name": "r²SCAN+rVV10, by Fröhlich's model and Feynman's solution of it, from the band masses, the Born charges and the vibrations at Γ, with the response to a field in r²SCAN", "program": "dft", "known_error": "In our tests on six simple semiconductors and halides, the electrons' coupling lay within 20% of the value that follows from measurements in five (listed by Devreese, arXiv:cond-mat/0004497) and was half of it in CuCl (whose measured phonon we took from memory), and holes, edges of d or f bands and compounds of Pb, Bi or Po weren't tested."}, "notes": ["Masses are in electron masses, at the polar phonons' energy from each band edge, and α is the Fröhlich coupling. The model leaves out short-range forces, which can trap a carrier whatever its α.", "Here k is in the reciprocal vectors of the cell that is given.", "The remaining notes are on the crystal's structure and ground state.", "The gap in r²SCAN+rVV10 is typically 20 to 30% too narrow, by our tests."], "caution": "Some of these results are doubtful; see the notes after them.", "values": {"electron_frohlich_coupling": 1.48, "electron_polaron_binding_meV": 58, "electron_polaron_mass_m_e": 0.99, "hole_frohlich_coupling": 1.74, "hole_polaron_binding_meV": 71, "hole_polaron_mass_m_e": 1.3, "mean_longitudinal_polar_phonon_meV": 39}, "structure": {"cell": {"a": 3.674, "c": 5.86}, "sites": [["Zr", "1a", 0, 0, 0], ["S", "2d", "1/3", "2/3", 0.2462]], "relaxed_in": "r²SCAN+rVV10", "starting_structure": "a calculated one from the Materials Project"}, "ground_state": {"method": "r²SCAN+rVV10", "program": "dft", "energy_above_hull_meV_per_atom": 0, "magnetic_order": "none"}, "notes_on_the_results": {"notes": ["ε∞ is 8.09 and ε₀ is 30.0, and 1/ε∞ − 1/ε₀, as a mean over directions, is 0.0854. The longitudinal polar modes that screen most lie between 31 and 43 meV.", "Electrons, at L: the conductivity mass is 0.70, and α uses ⟨√m⟩² = 0.84. Summed over the polar modes, α is 1.48, and with a mean phonon of 38 meV the length √(ħ/2mω) is 10.9 Å. The polaron is bound by 57.5 meV, and its mass is 0.99. With the band's anisotropy, the coupling adds to the polaron's mass, to first order, as α = 1.86 would in a round band. By direction and band, the masses run from about 0.33 to 2.8 or more, so one mass stands for them only roughly.", "Holes, at a point near k = (0.06, 0.03, 0): the conductivity mass is 0.80, and α uses ⟨√m⟩² = 1.2. Summed over the polar modes, α is 1.74, and with a mean phonon of 40 meV the length √(ħ/2mω) is 8.8 Å. The polaron is bound by 71.0 meV, and its mass is 1.3. With the band's anisotropy, the coupling adds to the polaron's mass, to first order, as α = 2.67 would in a round band. By direction and band, the masses run from about 0.31 to 5.0 or more, so one mass stands for them only roughly.", "Each band within 0.12 eV of an edge is calculated out to 0.4 Å⁻¹ from it, and interpolated smoothly between the calculated directions. The conductivity mass is from the carriers' mean squared speed in those bands, by Boltzmann's weights. Their kT is set to two fifths of the phonons' energy, so that a parabolic band's current would be carried at that energy.", "For the coupling and the range of masses, a band is taken as a parabola in each direction, which understates α and the polaron's mass where it flattens further out. Where it doesn't reach the phonons' energy, the parabola is fitted where it comes nearest to that, and is rough. In the coupling, a split-off band counts by its Boltzmann factor at 300 K, or is left out if it's over 0.04 eV away and flat in some direction. A polaron's mass is the conductivity mass times the factor that Feynman's whole solution gives for the ellipsoid that best fits its band.", "With so narrow a calculated gap, ε∞ and a light band's mass can be far off, and the polarons' values with them."]}, "run_times": {"this_property": ["r²SCAN+rVV10 finite-difference Γ-point phonons with their ground state (3 atoms, 288 k-points): 45 s on 4 vCPUs (AMD EPYC).", "r²SCAN DFPT permittivity and Born charges with their ground state (3 atoms, 288 k-points, 288-point k-mesh for the field's response in a reduced basis): 66 s on 4 vCPUs (AMD EPYC).", "r²SCAN+rVV10 single point with band energies, 4 runs (3 atoms, 144 k-points): from 3 s (bands at 1 k-point) to 15 s (bands at 393 k-points) on 4 vCPUs (Intel Xeon), summing to 28 s.", "Together these used 9.3 vCPU-minutes."]}}